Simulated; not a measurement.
{"formula": "Pd8AlGe2", "space_group": "Immm", "property": "Bader charges", "method": {"name": "r²SCAN, with Bader's analysis of the density", "program": "our DFT code", "known_error": "In our tests on over 100 crystals, our DFT code's and VASP's mean charges of an element differed by 0.01 e in the median, and by about 0.3 e at most, in perchlorates, where our DFT code's match a calculation with all the electrons."}, "notes": ["Sites are numbered by element in the order of the structure's list, and are given only where an element's atoms differ by 0.05 e or more.", "A Bader charge is not an oxidation state: in a salt it's usually smaller, and in an alloy it also counts how the atoms share the space.", "Our own script averages the atoms' charges, and gives any maximum of the density on a bond between two like atoms of a non-metal or metalloid to those atoms.", "Electrons between the atoms, as in an electride, count as an atom's unless the density has a maximum there."], "values": {"mean_charges_e": {"Pd": -0.35, "Al": 1.84, "Ge": 0.48}, "charges_of_unlike_sites_e": {"Pd1": -0.23, "Pd2": -0.56, "Pd3": -0.3}, "mean_basin_volumes_Å3": {"Pd": 16.6, "Al": 6.8, "Ge": 12.8}}, "structure": {"cell": {"a": 3.989, "b": 7.039, "c": 11.748}, "sites": [["Pd", "4g", 0, 0.3074, 0], ["Pd", "4i", 0, 0, 0.1375], ["Pd", "8l", 0, 0.2237, 0.336], ["Al", "2b", 0, 0.5, 0.5], ["Ge", "4j", 0.5, 0, 0.3155]], "relaxed_in": "r²SCAN", "starting_structure": "a calculated one from the Alexandria database"}, "ground_state": {"method": "r²SCAN", "program": "our DFT code", "energy_above_hull_meV_per_atom": 23, "magnetic_order": "none"}, "run_times": {"this_property": ["Our DFT code, r²SCAN single point with Bader charges (11 atoms, 540 k-points): 35 s on 4 vCPUs (AMD EPYC)."]}}